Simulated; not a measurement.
{"formula": "Mn2OF3", "space_group": "Cmcm", "property": "effective masses", "method": {"name": "r²SCAN+U without spin–orbit coupling or phonons, as the bare bands' conductivity masses, averaged over each edge's carriers at 300 K", "program": "The DFT code and BoltzTraP2 26.3.1", "known_error": "We have no test on magnets, whose masses depend strongly on the functional and the U."}, "notes": ["A carrier's mass is the harmonic mean over directions.", "The distance to the next band is the least at one k-point, among the states within 0.1 eV of the edge.", "A density-of-states mass is that of one band with both spins which would hold as many carriers.", "The moments are held in their order, which a real crystal may have lost at 300 K. Another order, even of nearly the same energy, can halve or double a heavy mass.", "These masses can depend strongly on the U, and with the same U two codes differed by a quarter in one of our tests. Real carriers in such a crystal may hop as small polarons, which are left out.", "Coordinates of k are in the reciprocal axes of the conventional cell.", "The remaining notes are on the crystal's structure and ground state.", "In our tests on five chlorides and bromides, the gap in r²SCAN with a U was up to 1.5 eV too narrow. We have tested no fluoride, whose gap may be several eV too narrow.", "r²SCAN+U can choose the wrong magnetic order, or give one to a crystal that really has none."], "caution": "Some of these results are doubtful; see the notes after them.", "structure": {"cell": {"a": 6.884, "b": 6.665, "c": 6.243}, "sites": [["Mn", "4a", 0, 0, 0], ["Mn", "4c", 0, 0.4626, 0.25], ["O", "4c", 0, 0.164, 0.25], ["F", "4c", 0, 0.7792, 0.25], ["F", "8e", 0.2937, 0, 0]], "relaxed_in": "r²SCAN+U (U = 1.7 eV on Mn)", "starting_structure": "a calculated one from the Alexandria database"}, "values": {"electron_mass_mₑ": 0.75, "electron_masses_by_direction_mₑ": {"along b": 0.32, "along a": 1.9, "along c": 2.7}, "electron_density_of_states_mass_mₑ": 0.71, "effective_density_of_conduction_states_at_300_K_per_cm3": 1.5e+19, "conduction_bottom_at": "zone-boundary point k = (1, 0, 0)", "distance_to_the_next_conduction_band_of_its_spin_eV": 0.78, "distance_to_the_conduction_bottom_of_the_other_spin_eV": 2.59, "hole_mass_mₑ": 2.2, "hole_masses_by_direction_mₑ": {"along b": 1.0, "along c": 4.0, "along a": 7.4}, "hole_density_of_states_mass_mₑ": 5.0, "effective_density_of_valence_states_at_300_K_per_cm3": 2.8e+20, "valence_top_at": "near k = (0, 0.38, 0.14)", "distance_to_the_next_valence_band_of_its_spin_eV": 0.04, "distance_to_the_valence_top_of_the_other_spin_eV": 1.97}, "ground_state": {"method": "r²SCAN+U", "program": "dft", "energy_above_hull_meV_per_atom": 33, "magnetic_order": "ferromagnetic"}, "notes_on_the_results": {"notes": ["The gap of these bands, 0.48 eV, is well under HSE06's, 1.51, but HSE06 can overstate the gaps of such compounds, so either may be the nearer.", "The real crystal may be a metal, without these band edges."]}, "run_times": {"this_property": ["r²SCAN+U single point with band energies, 6 runs (12 atoms, 256 k-points, spin-polarised): from 16 s (bands at 80 k-points) to 28 s (bands at 252 k-points) on 16 vCPUs (Intel Xeon), summing to 2.3 min.", "r²SCAN+U single point with band energies (12 atoms, 256 k-points, bands at 1 k-point, spin-polarised): 31 s on 4 vCPUs (Intel Xeon).", "BoltzTraP2, band interpolation and Boltzmann transport (12 atoms, 4 bands, 777 irreducible k-points): 37 s on 4 vCPUs (AMD EPYC).", "Together these used 42 vCPU-minutes."]}}